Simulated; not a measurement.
{"formula": "ZnAl2GeN4", "space_group": "I-42m", "property": "point defect", "of": {"defect": "Ni on Zn's site"}, "method": {"name": "r²SCAN supercell at one k-point, searched from several starting structures in PBEsol, corrected for its size, and set against HSE06's band edges", "program": "VASP 6.6.1, with our DFT code for the band edges and the permittivity, and pydefect 0.10.1 for the correction", "known_error": "Twenty-nine levels of Ti to Cu, nearly all in tetrahedral semiconductors, were 0.2 eV from measured ones on average, but both in gaps of over 3.5 eV were 0.8 too high; formation energies were 0.5 eV off for Schottky and Frenkel pairs, nearly all in halides, and a like calculation of neutral oxygen vacancies was 0.8 eV off."}, "notes": ["Charges from +4 to −2 were calculated, in a supercell of 80 atoms whose images lie 9.8 Å apart. There, at one mean-value k-point, away from Γ, VASP relaxed 31 defect structures with PBEsol, and then, with r²SCAN, the best at each charge that the defect held. A relaxation stops, often at its first step in the second functional, once it is predicted to gain under 4 meV more in the first or 8 meV in the second, and that gain is counted. One that runs out of steps may have up to 50 meV left. The size correction (after Kumagai and Oba) uses a static permittivity of 8.8 to 9.0 by axis.", "An electron that might trap itself beside it wasn't sought. Only the nearest neighbours are listed, so longer bonds may be left out. HSE06 often makes so wide a gap too narrow, by a few tenths of an eV or, in the widest, by over 2 eV, so levels may lie further from one edge or both than is given, and one just inside the true gap may be missed. The edges' error also passes into the formation energies of charged states, and of those with a shallow or localised carrier.", "The remaining notes are on the crystal's structure and ground state.", "The gap in r²SCAN is typically 20 to 30% too narrow, by our tests."], "caution": "Some of these results are doubtful; see the notes after them.", "structure": {"cell": {"a": 4.462, "c": 8.725}, "sites": [["Zn", "2a", 0, 0, 0], ["Al", "4d", 0, 0.5, 0.25], ["Ge", "2b", 0, 0, 0.5], ["N", "8i", 0.2334, 0.2334, 0.3693]], "relaxed_in": "r²SCAN", "starting_structure": "a calculated one from the Alexandria database"}, "values": {"host_band_gap_eV": 4.23, "stable_charges": [1, 0, -1], "further_charges_may_be_stable": true, "transition_levels": [{"charges": "+1/0", "above_valence_band_eV": 1.43, "below_conduction_band_eV": 2.8}, {"charges": "0/-1", "above_valence_band_eV": 3.47, "below_conduction_band_eV": 0.76}], "formation_energy_with_fermi_level_at_valence_band_top_eV": {"+2": 2.22, "+1": 1.29, "0": 2.72, "-1": 6.19, "-2": 10.99}, "formation_energy_with_fermi_level_in_mid_gap_eV": 2.72, "growth_for_these_energies": {"chemical_potentials_from_elements_at_0_K_eV": {"Ni": -1.1, "Zn": 0.0}, "in_equilibrium_with": ["the phases into which the crystal would decompose, in its place", "elemental Ge", "elemental Zn", "solid ZnGeN₂ from the Materials Project", "solid Ni₃Zn₂₂ from the Materials Project"]}, "unpaired_electrons": {"+1": 3, "0": 2, "-1": 1}, "capture_of_a_carrier": {"charge_before": 1, "captures": "electron", "zero_phonon_line_eV": 2.8, "relaxation_energy_eV": 0.44, "mean_phonon_energy_meV": 80, "huang_rhys_factor": 5.5, "classical_barrier_to_nonradiative_capture_eV": 3.18, "emission_peak_if_radiative_eV": 2.36, "emission_width_at_300_K_eV": 0.46}}, "ground_state": {"method": "r²SCAN", "program": "our DFT code", "energy_above_hull_meV_per_atom": 9, "magnetic_order": "none"}, "notes_on_the_results": {"notes": ["Aligned by the mean electrostatic potential, HSE06's valence-band top lies 0.66 eV below r²SCAN's, and its conduction-band bottom 0.15 eV above r²SCAN's, whose gap is 3.41 eV with the supercell's settings. Unless it is said below, a deep level stays put while those edges move, so its depth changes by that edge's shift.", "At a charge of 0, with two unpaired electrons and 85% of the atoms' spin on one Ni, it has 4 N at 2.02 Å, where Zn had 4 N at 2.03 Å. At a charge of −1, with one unpaired electron and 92% of the atoms' spin on one Ni, it has 4 N at 2.02 to 2.21 Å, where Zn had 4 N at 2.03 Å. At a charge of +1, with three unpaired electrons and 68% of the atoms' spin on one Ni, it has 4 N at 1.96 Å, where Zn had 4 N at 2.03 Å.", "By these energies the crystal can't form from N₂ at 1000 K and 1 bar (−1.03 eV for N), so, of the growths that its competing phases allow, the one that needs the least of that gas is taken, whether or not it is the best. These energies put the crystal 9 meV per atom above its competing phases of other formulas, which is within the functional's error, so it is taken as level with them, which narrows the chemical potentials' range or fixes them.", "At a charge of +1 the defect can capture an electron from the conduction-band bottom, which frees 2.80 eV. The atoms then move, by 0.8 amu^½ Å in mass-weighted distance, and give 0.44 eV to phonons, so the emission peaks at 2.36 eV. Of that relaxation, 0.19 eV is the correction for the cell's size, mostly for the ions' polarisation beyond it. The motion and its forces are only those within the cell. By the forces that set off that motion, the phonons' mean energy is 80 meV, and so the Huang–Rhys factor is 5.5. That makes the band 0.44 eV wide at half its height in the cold, and 0.46 eV at 300 K. The two states' parabolas cross 3.2 eV up, which is the classical barrier to capture without light. Any error in HSE06's gap passes into these energies. Stiff modes rule the phonons' mean energy, so the Huang–Rhys factor is a lower bound. This isn't the light of a transition within Ni's own d or f shells, which wasn't calculated. In our tests in GaN, this method's emission peaks were 0.15 to 0.9 eV too low.", "Where Ni has a partly filled d or f shell, its levels are less sure, since r²SCAN misplaces such a shell. At a charge of +2 a state with four unpaired electrons lay lowest in PBEsol, but had some of its charge in a band. So the one that was kept, with no unpaired electrons, may be an excited state, and that charge more stable than it seems.", "With the Fermi level at the valence-band top, the formation energy is 3.00 eV at a charge of +4. By these runs that charge is never stable, and in a larger cell the defect may not keep it."]}, "run_times": {"this_property": ["Our DFT code, r²SCAN single point (8 atoms, 5×5×5 k-mesh): 6 s on 4 vCPUs (Intel Xeon Platinum 8259CL).", "Our DFT code, HSE06 single point (8 atoms, 75 k-points): 10 s on 16 vCPUs (AMD EPYC).", "Our DFT code, r²SCAN single point with band energies (8 atoms, 245 k-points, bands at 4 k-points): 5 s on 4 vCPUs (Intel Xeon 6975P-C).", "Our DFT code, r²SCAN DFPT Γ-point phonons, permittivity and Born charges with their ground state (8 atoms, 5×5×5 k-mesh, further k-points of its own for the field's response): 36 s on 4 vCPUs (Intel Xeon Platinum 8375C).", "pydefect, finite-size charge corrections, 35 runs: 1 to 4 s each on 4 vCPUs, summing to 71 s.", "Its runs, timed or not, include those on the perfect crystal, and any on an element, but not those behind its hull of competing phases."]}}